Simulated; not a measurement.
{"formula": "Bi2MgTiO6", "space_group": "R3", "property": "lattice thermal conductivity", "of": {"temperature_K": 300}, "method": {"name": "the phonons' Boltzmann equation with three-phonon, four-phonon and isotope scattering, and wave-like tunnelling between branches, on forces from r²SCAN", "program": "The DFT code, phono3py 4.13 and FourPhonon 1.3, with our own scripts for the force constants", "known_error": "In our test of r²SCAN near 300 K on 7 crystals with such strongly damped phonons, it was typically a factor of 1.4 from the measured value, and mostly too low."}, "notes": ["The crystal is taken as perfectly ordered, and any mixing of its elements on one kind of site, as in a solid solution, would usually lower the conductivity, and greatly if their masses differ widely.", "The conductivity is a mean over directions, for the perfect lattice as it is at 0 K, whether or not that survives to this temperature.", "The force constants were fitted to the forces in 142 randomly displaced supercells, with Born charges found by perturbation theory with r²SCAN.", "The strongest bonds set the cubic forces' share, which says little of a loosely held atom.", "The carriers' medians are weighted by the heat that each mode carries, and that of the free path needn't be the product of the other two. These medians follow whichever modes still carry the heat, so more scattering can raise them.", "Branches are counted from the lowest at each wavevector.", "The phonons' mesh has 729 wavevectors, and a listed mode's share of the heat is that of all its equivalent wavevectors together. The modes nearest Γ also stand for the longer waves that the mesh misses, so their shares, and those of the lowest frequencies, depend on the mesh. The four-phonon rates are sampled at random, so the lifetime and share of a mode that is scattered mostly that way can be far off.", "Tunnelling between branches is in the conductivity, and is left out of the shares of the heat and of the medians.", "An element's sites are numbered in the order in which the structure lists them.", "Wavevectors q are in the reciprocal axes of the conventional cell.", "The vibrations are calculated without spin–orbit coupling, which can shift them with such heavy atoms.", "The remaining notes are on the crystal's structure and ground state.", "With spin–orbit coupling a gap in r²SCAN is usually too narrow, so it needn't be nearer the real one than the gap without."], "caution": "Some of these results are doubtful; see the notes after them.", "values": {"conductivity_W_per_m_K": 2.5, "conductivity_by_axis_W_per_m_K": {"a": 2.6, "b": 2.6, "c": 2.4}, "isotopically_pure_conductivity_W_per_m_K": 2.5, "conductivity_in_100_nm_grains_W_per_m_K": 1.9, "conductivity_by_axis_within_one_100_nm_grain_W_per_m_K": {"a": 2.0, "b": 2.0, "c": 1.7}, "frequency_below_which_heat_is_carried_in_100_nm_grains_cm-1": {"50%": 51, "90%": 242}, "percent_of_heat_by_the_lowest_three_branches_in_100_nm_grains": 71, "lattice_thermal_diffusivity_mm2_per_s": 0.96, "isochoric_heat_capacity_MJ_per_m3_K": 2.64, "heat_carriers": {"median_free_path_nm": 35, "median_speed_km_per_s": 2.5, "median_lifetime_ps": 11, "percent_of_heat_capacity_that_carries_half_the_heat": 0.33}, "frequency_below_which_heat_is_carried_cm-1": {"50%": 40, "90%": 191}, "percent_of_heat_by_frequency_cm-1": {"0 to 50": 61, "50 to 100": 24, "100 to 150": 2, "150 to 200": 3, "200 to 250": 3, "250 to 300": 2, "over 300": 4}, "percent_of_heat_by_branch": {"1": 16, "2": 34, "3": 30, "4": 1, "5": 3, "6": 3, "7 to 30": 13}, "modes_that_carry_the_most_heat": [{"branch": 3, "at": "q = (1/9, 0, 0)", "equivalent_wavevectors": 6, "frequency_cm-1": 40, "speed_km_per_s": 4.9, "lifetime_ps": 18, "percent_of_heat": 10.8}, {"branch": 3, "at": "q = (0, 0, 1/3)", "equivalent_wavevectors": 2, "frequency_cm-1": 39, "speed_km_per_s": 4.7, "lifetime_ps": 40, "percent_of_heat": 8.2}, {"branch": 2, "at": "q = (1/9, 0, 1/3)", "equivalent_wavevectors": 6, "frequency_cm-1": 33, "speed_km_per_s": 2.7, "lifetime_ps": 40, "percent_of_heat": 6.7}, {"branch": 2, "at": "q = (1/9, 0, 0)", "equivalent_wavevectors": 6, "frequency_cm-1": 21, "speed_km_per_s": 2.7, "lifetime_ps": 33, "percent_of_heat": 5.8}, {"branch": 2, "at": "q = (0, 1/9, 1/3)", "equivalent_wavevectors": 6, "frequency_cm-1": 32, "speed_km_per_s": 2.7, "lifetime_ps": 34, "percent_of_heat": 5.5}, {"branch": 3, "at": "q = (0, 1/9, 1/3)", "equivalent_wavevectors": 6, "frequency_cm-1": 52, "speed_km_per_s": 4.1, "lifetime_ps": 10, "percent_of_heat": 3.7}, {"branch": 3, "at": "q = (1/9, 0, 1/3)", "equivalent_wavevectors": 6, "frequency_cm-1": 54, "speed_km_per_s": 3.9, "lifetime_ps": 9.2, "percent_of_heat": 3.1}, {"branch": 1, "at": "q = (1/9, 0, 0)", "equivalent_wavevectors": 6, "frequency_cm-1": 19, "speed_km_per_s": 2.5, "lifetime_ps": 18, "percent_of_heat": 2.8}], "heat_capacity_weighted_anharmonic_linewidth_percent_of_frequency": 5.5, "cubic_forces_at_classical_thermal_displacements_percent_of_harmonic": 15, "four_phonon_percent_of_heat_carrying_phonons_scattering": 21, "tunnelling_percent_of_conductivity": 24}, "structure": {"cell": {"a": 5.589, "c": 13.98}, "sites": [["Bi", "3a", 0, 0, 0], ["Bi", "3a", 0, 0, 0.493], ["Mg", "3a", 0, 0, 0.7162], ["Ti", "3a", 0, 0, 0.2173], ["O", "9b", 0.1041, 0.3623, 0.7821], ["O", "9b", 0.1108, 0.7722, 0.2795]], "relaxed_in": "r²SCAN", "starting_structure": "a calculated one from the Materials Project"}, "ground_state": {"method": "r²SCAN", "program": "dft", "energy_above_hull_meV_per_atom": 14, "magnetic_order": "none"}, "notes_on_the_results": {"notes": ["The conductivity would be 22% higher without four-phonon scattering, and unchanged in the relaxation-time approximation.", "Our own correction for the longest sound waves, which phono3py's mesh samples poorly, gives 15% of the conductivity.", "The grains' walls are taken to scatter every phonon. The conductivity in grains includes 0.60 W/(m K) of tunnelling, which was calculated again with the walls' scattering added to the modes' widths. The values by axis within one grain include tunnelling.", "Tunnelling isn't calculated again for the mean values without four-phonon scattering and with one isotope of each element, but is held at 0.60 W/(m K).", "By the fitted force constants, the lowest optical mode at Γ is 81 cm⁻¹, moving the atoms mostly perpendicular to c, with 91% of its kinetic energy on Bi (47% on Bi2 and 44% on Bi1); and the lowest mode of the waves that double the cell, at q = (1/2, 0, 1/2), is 47 cm⁻¹, with 79% of its kinetic energy on Bi (50% on Bi2 and 29% on Bi1) and 13% on O. A mode can be low because its atoms are heavy, so these shares needn't show which atom is held most loosely.", "At 300 K its phonons are strongly damped. Heat then also shifts their frequencies, which is left out, and can change the value by a third or more.", "A separate calculation of its harmonic spectrum, by frozen waves, found no imaginary mode at its own wavevectors.", "The remaining notes are on the crystal's structure and ground state.", "Without spin–orbit coupling, a wide gap in r²SCAN of an oxide of Bi is typically within about 10% of the measured edge of absorption."]}, "run_times": {"this_property": ["Drawing of randomly displaced supercells: 2 s on 4 vCPUs (AMD EPYC).", "r²SCAN single point, 116 runs: from 11 s (30 atoms, 12 k-points) to 29 s (50 atoms, 2×2×2 k-mesh) on 4 vCPUs (AMD EPYC), summing to 39 min.", "r²SCAN single point, 30 runs (50 atoms): from 8 s (9 k-points) to 32 s (12 k-points) on 16 vCPUs, summing to 5.6 min.", "r²SCAN DFPT permittivity and Born charges with their ground state (10 atoms, 4×4×4 k-mesh, further k-points of its own for the field's response): 12 s on 16 vCPUs (AMD EPYC).", "phono3py and FourPhonon, phonon Boltzmann transport with three-phonon scattering and randomly sampled four-phonon processes, after a fit of force constants to given forces (10 atoms, 729 three-phonon q-points): 3.9 min on 16 vCPUs (AMD EPYC).", "Together these used 5.2 vCPU-hours."]}}